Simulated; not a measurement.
{"formula": "HfGa3", "space_group": "I4/mmm", "property": "plasma frequency and Fermi velocity", "method": {"name": "r²SCAN", "program": "The DFT code and BoltzTraP2 26.3.1", "known_error": "In our tests on 28 metals, its plasma frequencies missed the measured ones by 13% in the median and were mostly too high, most of all in the magnets Fe and FeSn, at 1.7 and 2.6 times the measured."}, "notes": ["BoltzTraP2 interpolated the bands from 157 irreducible k-points. The sums over the Fermi surface are at 300 K, without spin–orbit coupling. The plasma frequency is Drude's, unscreened. All electrons are taken to have one mean free path λ, which isn't calculated. Correlations that make electrons heavier are left out.", "The remaining notes are on the crystal's structure and ground state.", "A crystal with this formula and space group has been made, but this one began from another, predicted structure, and needn't have the same arrangement of atoms."], "values": {"plasma_frequency_eV": 5.04, "rms_fermi_velocity_1e5_m_per_s": 8.49, "resistivity_times_mean_free_path_1e-16_ohm_m2": 17.9, "lowest_plasma_frequency_eV": 3.94, "highest_plasma_frequency_eV": 5.51, "resistivity_times_mean_free_path_along_best_axis_1e-16_ohm_m2": 15.3, "resistivity_times_mean_free_path_along_worst_axis_1e-16_ohm_m2": 27.2}, "structure": {"cell": {"a": 3.926, "c": 17.338}, "sites": [["Hf", "4e", 0, 0, 0.1191], ["Ga", "4c", 0, 0.5, 0], ["Ga", "4d", 0, 0.5, 0.25], ["Ga", "4e", 0, 0, 0.3771]], "relaxed_in": "r²SCAN", "starting_structure": "a calculated one from the Alexandria database"}, "ground_state": {"method": "r²SCAN", "program": "dft", "energy_above_hull_meV_per_atom": 0, "magnetic_order": "none"}, "notes_on_the_results": {"notes": ["The plasma frequency is 5.51 eV in the ab plane and 3.94 along c, with a root mean square of 5.04. On their own k-mesh, these sums have 0.23 states per eV and atom at the Fermi level.", "The resistivity times λ is 15.3 × 10⁻¹⁶ Ω m² in the ab plane and 27.2 along c, with a harmonic mean of 17.9."]}, "run_times": {"this_property": ["r²SCAN single point with band energies, 2 runs (8 atoms, 400 k-points): 17 s (bands at 65 k-points) and 26 s (bands at 157 k-points) on 4 vCPUs (Intel Xeon).", "r²SCAN single point with band energies (8 atoms, 400 k-points, bands at 320 k-points): 8 s on 16 vCPUs (AMD EPYC).", "BoltzTraP2, band interpolation and Boltzmann transport, 2 runs (8 atoms, 4 bands): 7 s (65 irreducible k-points) and 7 s (157 irreducible k-points) on 4 vCPUs (AMD EPYC).", "Together these used 5.9 vCPU-minutes."]}}